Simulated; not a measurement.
{"formula": "K3HgBr5", "space_group": "I4/mcm", "property": "relaxed structure and formation energy", "method": {"name": "r²SCAN+rVV10", "program": "dft"}, "notes": ["A learned potential took the relaxation's first steps, and DFT finished it. No distortion of lower symmetry was looked for, except any that an order of spins or orbitals brings, so the crystal may be unstable against one.", "The values with spin–orbit coupling rest on a further run, with no atom moved. All the others leave it out.", "The hull is built from a list of measured and predicted phases of these elements, in the same method. Most of those were relaxed by a learned potential and then loosely by DFT, which in a few left the potential's cell as it was.", "A label such as K1 counts that element's sites, in the structure's order.", "The formation energy is relative to bcc K, solid Hg and solid Br₂.", "Our list of phases has no other structure of this formula, so none was compared.", "The gap of a halide in r²SCAN+rVV10 is typically 25 to 35% too narrow, by our tests."], "values": {"formation_energy_eV_per_atom": -1.475, "energy_above_hull_meV_per_atom": 41, "cohesive_energy_eV_per_atom": 2.69, "band_gap_eV": 2.43, "gap_is_direct": false, "least_direct_gap_eV": 2.49, "density_g_per_cm3": 4.08, "volume_Å3_per_atom": 32.43, "magnetic_order": "none", "formation_energy_with_spin_orbit_eV_per_atom": -1.474, "band_gap_with_spin_orbit_eV": 2.39, "least_direct_gap_with_spin_orbit_eV": 2.45, "dimensions_of_bonding": 3, "is_polar": false, "nearest_neighbours_Å": {"Hg–Br": 2.61, "K–Br": 3.19}, "neighbours": {"K1": "10 Br (8 at 3.63 and 2 at 3.93 Å)", "K2": "8 Br (2 at 3.19, 2 at 3.28 and 4 at 3.53 Å)", "Hg": "4 Br at 2.61 Å [HgBr₄ tetrahedron, angles 101 to 114°]", "Br1": "6 K (4 at 3.28 and 2 at 3.93 Å)", "Br2": "1 Hg at 2.61 Å and 5 K (1 at 3.19, 2 at 3.53 and 2 at 3.63 Å)"}, "shortest_distances_of_other_pairs_Å": {"K–K": 3.66}, "lowest_mixture_of_other_formulas": [{"formula": "K4HgBr6", "space_group": "P4/mnc", "share_of_atoms": 0.815, "formation_energy_eV_per_atom": -1.602, "structure_is_by_analogy": true}, {"formula": "KHgBr3", "space_group": "Pnma", "share_of_atoms": 0.185, "formation_energy_eV_per_atom": -1.136, "structure_is_by_analogy": true}], "energy_above_that_mixture_meV_per_atom": 41}, "structure": {"cell": {"a": 8.622, "c": 15.704}, "sites": [["K", "4a", 0, 0, 0.25], ["K", "8h", 0.1502, 0.6502, 0], ["Hg", "4b", 0, 0.5, 0.25], ["Br", "4c", 0, 0, 0], ["Br", "16l", 0.1649, 0.6649, 0.3564]], "relaxed_in": "r²SCAN+rVV10", "before_relaxation": {"source": "a calculated one from the Alexandria database", "space_group": "I4/mcm", "cell": {"a": 8.94, "c": 16.191}, "sites": [["K", "4a", 0, 0, 0.25], ["K", "8h", 0.1579, 0.6579, 0], ["Hg", "4b", 0, 0.5, 0.25], ["Br", "4c", 0, 0, 0], ["Br", "16l", 0.1602, 0.6602, 0.3558]]}}, "notes_on_the_results": {"notes": ["No moments survive from a start with parallel spins.", "The band gap is indirect, from the zone-boundary point k = (0, 0, 1) to Γ. The least direct gap lies at Γ. Here k is in the reciprocal axes of the conventional cell."], "on_the_method": {"known_error": "On compounds with a large volume per atom in our tests, it missed measured formation enthalpies by 0.06 eV per atom and volumes by 1.7% on average. Its competing phases and elements may have used any of our builds. Put on one zero, their energies agreed within 0.13 meV per atom in nine of ten, but about one magnetic run in fifty ended in another state."}}, "run_times": {"relaxation_and_ground_state": ["The learned potential PET-MAD, first guess at the structure, which DFT may not use (18 atoms): 9 s on 4 vCPUs (AMD EPYC).", "r²SCAN+rVV10 single point, 3 runs (18 atoms): from 5 s (16 k-points) to 11 s (16 k-points, spin-polarised) on 4 vCPUs (AMD EPYC), summing to 25 s.", "r²SCAN+rVV10 relaxation (18 atoms, 16 k-points, 6 steps): 8 s on 16 vCPUs (Intel Xeon).", "r²SCAN+rVV10 single point with band energies, 2 runs (18 atoms, 16 k-points): 6 s (bands at 38 k-points) and 7 s (bands at 12 k-points) on 16 vCPUs.", "r²SCAN+rVV10+SOC single point with band energies (18 atoms, 16 k-points, bands at 9 k-points): 14 s on 16 vCPUs (Intel Xeon).", "Together these used 12 vCPU-minutes."]}}